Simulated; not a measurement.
{"formula": "TiTa2W3", "space_group": "P4/mmm", "property": "plasma frequency and Fermi velocity", "method": {"name": "r²SCAN", "program": "The DFT code and BoltzTraP2 26.3.1", "known_error": "In our tests on 28 metals, its plasma frequencies missed the measured ones by 13% in the median and were mostly too high, most of all in the magnets Fe and FeSn, at 1.7 and 2.6 times the measured."}, "notes": ["BoltzTraP2 interpolated the bands from 3388 irreducible k-points. The sums over the Fermi surface are at 300 K, without spin–orbit coupling. The plasma frequency is Drude's, unscreened. All electrons are taken to have one mean free path λ, which isn't calculated. Correlations that make electrons heavier are left out."], "values": {"plasma_frequency_eV": 7.19, "rms_fermi_velocity_1e5_m_per_s": 5.58, "resistivity_times_mean_free_path_1e-16_ohm_m2": 5.79, "lowest_plasma_frequency_eV": 6.46, "highest_plasma_frequency_eV": 7.52, "resistivity_times_mean_free_path_along_best_axis_1e-16_ohm_m2": 5.18, "resistivity_times_mean_free_path_along_worst_axis_1e-16_ohm_m2": 7.6}, "structure": {"cell": {"a": 3.216, "c": 9.582}, "sites": [["Ti", "1a", 0, 0, 0], ["Ta", "2g", 0, 0, 0.3309], ["W", "1d", 0.5, 0.5, 0.5], ["W", "2h", 0.5, 0.5, 0.1644]], "relaxed_in": "r²SCAN", "starting_structure": "a calculated one from the Alexandria database"}, "ground_state": {"method": "r²SCAN", "program": "dft", "energy_above_hull_meV_per_atom": 84, "magnetic_order": "none"}, "notes_on_the_results": {"notes": ["The plasma frequency is 7.52 eV in the ab plane and 6.46 along c, with a root mean square of 7.19. On their own k-mesh, these sums have 1.05 states per eV and atom at the Fermi level.", "The resistivity times λ is 5.18 × 10⁻¹⁶ Ω m² in the ab plane and 7.60 along c, with a harmonic mean of 5.79."]}, "run_times": {"this_property": ["r²SCAN single point with band energies, 6 runs (6 atoms, 432 k-points): from 11 s (bands at 84 k-points) to 36 s (bands at 320 k-points) on 4 vCPUs (AMD EPYC), summing to 2.4 min.", "r²SCAN single point with band energies, 4 runs (6 atoms, 432 k-points): from 7 s (bands at 480 k-points) to 18 s (bands at 1,694 k-points) on 16 vCPUs (AMD EPYC), summing to 51 s.", "BoltzTraP2, band interpolation and Boltzmann transport, 4 runs (6 atoms, 9 bands): from 12 s (84 irreducible k-points) to 27 s (1,265 irreducible k-points) on 4 vCPUs (Intel Xeon), summing to 71 s.", "BoltzTraP2, band interpolation and Boltzmann transport (6 atoms, 9 bands, 3,388 irreducible k-points): 73 s on 32 vCPUs (AMD EPYC).", "Together these used 67 vCPU-minutes."]}}